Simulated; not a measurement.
{"formula": "RbTl2CeCl6", "space_group": "P2_1/c", "property": "magnetic ground state among collinear orders", "method": {"name": "r²SCAN+U (U = 1 eV on Ce)", "program": "dft", "known_error": "On oxides and halides of Ce and uranium we have tested it on only two measured magnets, which are too few to give its error."}, "notes": ["The moments are spins alone, and a site's is that within a sphere whose radius is about 0.4 of its atom's shortest bond.", "The values with spin–orbit coupling rest on a further run, with no atom moved and the spins started along c. All the others leave it out. A small change in Ce's spin doesn't show that the coupling matters little.", "This is the lowest state found from seven collinear starts.", "The electrons with a U may settle in several states, and this is the lowest that a search found in this cell. The moment on Ce is the spin alone, without the orbital moment, which opposes the spin and is usually larger.", "In our tests on UO₂, CeO₂ and CeF₃, the gap in r²SCAN+U was about 1 to 3 eV too narrow (against the measured gaps in Chen and Kaltsoyannis, J. Phys. Chem. C 126, 11426, 2022; Lukens et al., Chemical Science, 2023; and Itoh et al., Journal of Luminescence, 2009)."], "caution": "Some of these results are doubtful; see the notes after them.", "structure": {"cell": {"a": 7.496, "b": 8.442, "c": 12.767, "beta": 121.67}, "sites": [["Rb", "2a", 0, 0, 0], ["Tl", "4e", 0.2033, 0.0706, 0.7304], ["Ce", "2d", 0.5, 0, 0.5], ["Cl", "4e", 0.1482, 0.1603, 0.4609], ["Cl", "4e", 0.2493, 0.732, 0.4073], ["Cl", "4e", 0.4142, 0.0813, 0.2678]], "relaxed_in": "r²SCAN+U (U = 1 eV on Ce)", "starting_structure": "a calculated one from the Alexandria database"}, "values": {"magnetic_order": "ferromagnetic", "kind_of_order_is_decided_in_this_method": false, "net_moment_μB_per_formula_unit": 1.0, "magnetisation_T": 0.034, "site_moments_μB": {"Ce": 0.99}, "with_spin_orbit": {"sizes_of_spin_moments_μB": {"Ce": 0.98}, "net_spin_moment_μB_per_formula_unit": 0.99}, "without_it_on_the_same_k_points": {"sizes_of_spin_moments_μB": {"Ce": 0.99}, "net_spin_moment_μB_per_formula_unit": 1.0}}, "ground_state": {"method": "r²SCAN+U", "program": "dft", "energy_above_hull_meV_per_atom": 31}, "notes_on_the_results": {"notes": ["The magnetic order is undecided, since the lowest states are too close to rank with confidence. One of them has opposed spins and no net moment, and the values are for another. The spins lie 7.5 Å or more apart and hardly couple, so they would be paramagnetic at all but the lowest temperatures."]}}